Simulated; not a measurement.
{"formula": "K2Cd(CN)4", "space_group": "Fd-3m", "property": "the elastic constants, and the bulk, shear and Young's moduli", "method": {"name": "small strains, starting from the crystal as relaxed in rev-vdW-DF2", "program": "VASP 6.6.1", "run_in": "rev-vdW-DF2", "as_run": ["VASP strained the relaxed crystal, in rev-vdW-DF2."], "in_general": "The cell is strained slightly along each independent direction, its atoms are relaxed, and the elastic constants are read from the stresses, in the ground state's own method and magnetic order. The moduli are Hill's means for a dense polycrystal at 0 K. They say how a perfect crystal gives at first, and nothing of when it yields or breaks. Our DFT code, VASP or ABINIT gives the forces and stresses, and our own scripts fit the constants to them. Outside our DFT code they also relax the atoms, and they correct VASP's stress for its cutoff."}, "notes": ["VASP strained the relaxed crystal, in rev-vdW-DF2."], "values": {"bulk_modulus_in_GPa": 17, "shear_modulus_in_GPa": 3, "Young's_modulus_in_GPa": 7}, "structure": {"origin_choice": 2, "cell": {"a": 12.84}, "sites": [["K", "16c", 0, 0, 0], ["Cd", "8b", 0.375, 0.375, 0.375], ["C", "32e", 0.2758, 0.2758, 0.2758], ["N", "32e", 0.2232, 0.2232, 0.2232]], "relaxed_in": "rev-vdW-DF2", "starting_structure": "a calculated one from the Materials Project"}, "notes_on_the_results": {"notes": ["Elastic constants in GPa (atoms relaxed under strains of about 1%): C₁₁ = 21.4, C₁₂ = 14.7, C₄₄ = 2.1.", "A polycrystal, by Hill's mean: bulk modulus 16.9 GPa, shear modulus 2.6 GPa, Young's modulus 7.4 GPa, Poisson's ratio 0.43."]}, "run_times": {"this_calculation": ["The learned potential PET-OMat, finite-difference Hessian to precondition DFT's relaxation, 3 runs (22 atoms): 5 to 16 s each on 4 vCPUs (AMD EPYC), summing to 36 s.", "VASP, rev-vdW-DF2 relaxation in a fixed cell for the elastic constants, 3 runs (22 atoms, 4×4×4 k-mesh): from 93 s (1 step) to 17 min (6 steps) on 32 vCPUs (Intel Xeon), summing to 33 min.", "Together these used 18 vCPU-hours."]}}